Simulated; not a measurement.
{"formula": "BaSiH6", "space_group": "R-3m", "property": "electric field gradients and quadrupole couplings", "method": {"name": "r²SCAN", "program": "dft", "known_error": "In our tests on 74 crystals, 83 quadrupole couplings of various elements lay typically 10% from the measured ones, and within 25% four times in five, though small ones can be far off."}, "notes": ["The gradients are for atoms at rest. Vzz is the tensor's principal value of largest size. A coupling is the size of eQVzz/h, for the isotope's tabulated quadrupole moment Q (Stone, IAEA, INDC(NDS)-0833, 2021).", "Our tests had no ²H.", "The remaining notes are on the crystal's structure and ground state.", "The gap in r²SCAN is typically 20 to 30% too narrow, by our tests."], "caution": "The crystal's structure or ground state is in some doubt; see the notes after the results.", "values": {"sites": {"Ba": {"Vzz_1e21_V_per_m2": -1.32, "asymmetry": 0.0, "Vzz_axis": "along c", "isotope": "137Ba", "quadrupole_coupling_size_MHz": 7.55, "highest_NQR_line_MHz": 3.77}, "Si": {"Vzz_1e21_V_per_m2": -1.12, "asymmetry": 0.0}, "H": {"Vzz_1e21_V_per_m2": 0.99, "asymmetry": 0.26, "isotope": "2H", "quadrupole_coupling_size_MHz": 0.069, "highest_NQR_line_MHz": 0.056}}}, "structure": {"cell": {"a": 6.861, "c": 6.567}, "sites": [["Ba", "3a", 0, 0, 0], ["Si", "3b", 0, 0, 0.5], ["H", "18h", 0.1074, 0.8926, 0.6451]], "relaxed_in": "r²SCAN", "starting_structure": "a calculated one from the Alexandria database"}, "ground_state": {"method": "r²SCAN", "program": "dft", "energy_above_hull_meV_per_atom": 18, "magnetic_order": "none"}, "notes_on_the_results": {"notes": ["The remaining notes are on the crystal's structure and ground state.", "The crystal lies 18 meV per atom above another structure of this formula, one from our own calculations in space group C2/c."]}, "run_times": {"this_property": ["r²SCAN single point with electric field gradients (8 atoms, 8×8×8 k-mesh): 7 s on 4 vCPUs (Intel Xeon)."]}}